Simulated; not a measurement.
{"material": "amorphous Si₅₅B₄₅ oxynitride with 37% N", "nominal_atomic_percent": {"B": 18.02, "N": 22.19, "O": 37.78, "Si": 22.02}, "how_its_cells_were_made": "The learned potential PET-MAD-S 1.6 cooled 6 melts of about 100 atoms (starting temperature 4000 to 4400 K) at 110 to 120 K/ps, with its pressure corrected to DFT's, to 45% of their starting temperature, and then to 300 K in a few ps. VASP, in r²SCAN+rVV10 without spin, then relaxed each glass's atoms and volume at 0 K. Springs kept the hot anions from pairing. So fast a quench leaves more disorder than a real glass has, and the composition may really crystallise or unmix.", "caution": "Some of these results are doubtful; see the notes after them.", "cells": 6, "density": {"method": "The volume that VASP's r²SCAN+rVV10 gave after the learned potential's quench.", "known_error": "It was 4% from the measured density (root mean square) in 45 oxide glasses and dense films.", "g_per_cm3": 2.32}, "thermal_conductivity": {"method": "Calculated by the harmonic theory of Allen and Feldman, in r²SCAN+rVV10 without spin, by our plane-wave PAW DFT code. That relaxed each cell's atoms again at its volume, to 0.003 eV/Å, and found its force constants by perturbation theory, at 500 eV and Γ. They were interpolated to 4×4×4 wavevectors, with the long-ranged forces of the Born charges. A mode's diffusivity sums its couplings to the others by the heat flux, and we gave that sum's delta function a Gaussian's standard deviation of 1.8 to 2 meV, which is four spacings of the lower half of the modes. The modes have Bose–Einstein statistics, and the structure is frozen at every temperature. Anharmonicity, the long free paths of sound waves, any electrons' heat and a film's interfaces are left out.", "known_error": "It usually reads low, and it failed its check on films. For about 55 bulk oxide glasses at room temperature, it gave a median 0.8 of the measured value, and 0.65 to 1.1 for eight in ten. About a quarter of those were measured as diffusivities, which we multiplied by our own heat capacities. For 19 oxide and nitride films the median was 0.8 too, but that range was 0.5 to 1.6, and it predicted the changes between one laboratory's films no better than assuming none. In–Zn and In–Ga–Zn oxides read 0.45 to 0.75, and no oxide of Hf or Zr could be checked. Other temperatures are nearly unchecked, and the cold values can be much lower still, as Si₃N₄'s was at 100 K.", "numerical_tests": "In tests on three to fourteen oxide cells each, other k-points, a higher cutoff or HSE06 moved the value at 300 K by under 2%. Twice the atoms moved Al₂O₃'s by 2%, and SiO₂'s by −1 ± 8%. VASP's force constants, with our own sum, agreed within 3% in two cells.", "at_300_k_w_per_m_k": 0.903, "its_standard_error_over_the_cells": 0.02, "by_cell_at_300_k_w_per_m_k": {"1": 0.943, "2": 0.966, "3": 0.915, "4": 0.927, "5": 0.804, "6": 0.865}, "thermal_diffusivity_at_300_k_mm2_per_s": 0.505, "by_temperature_w_per_m_k": {"100 K": 0.383, "150 K": 0.568, "200 K": 0.709, "250 K": 0.818, "300 K": 0.903, "400 K": 1.02, "500 K": 1.1, "600 K": 1.16}}, "minimum_thermal_conductivity": {"method": "Cahill and Pohl's formula, for comparison, with the speeds of sound from Voigt's averages of VASP's r²SCAN+rVV10 elastic constants. For those a learned potential proposed how the ions follow a strain.", "known_error": "For about 75 oxides and nitrides, the value at 300 K was a median 1.0 times the measured one, and 0.7 to 1.6 for eight in ten. Such cells' Young's moduli average about a fifth under the measured ones, so the speeds are probably a tenth low.", "longitudinal_and_transverse_speeds_km_per_s": [7.09, 3.98], "at_300_k_w_per_m_k": 1.3, "at_high_temperature_w_per_m_k": 1.6}, "thermodynamics": {"method": "Our harmonic sums over the same r²SCAN+rVV10 modes of our DFT code, at constant volume.", "known_error": "They weren't checked against measurements. They leave out anharmonicity, expansion, the glass transition and the configurational entropy.", "heat_capacity_j_per_g_k": {"100 K": 0.237, "150 K": 0.393, "200 K": 0.534, "250 K": 0.66, "300 K": 0.769, "400 K": 0.942, "500 K": 1.07, "600 K": 1.15}, "vibrational_entropy_at_300_k_j_per_k_and_mole_of_atoms": 11.5, "zero_point_energy_mev_per_atom": 120.0}, "vibrations": {"method": "Our sums over the same harmonic r²SCAN+rVV10 modes and Allen–Feldman diffusivities of our DFT code, with the cells pooled. A participation ratio is 1 where all atoms share a mode's energy equally.", "known_error": "They weren't checked against measurements. In four cells of various glasses, VASP's wavenumbers agreed within about 5 cm⁻¹ (root mean square). So small a cell describes the lowest band poorly, and overstates a localised mode's participation ratio.", "columns": ["per cent of the modes", "their mean diffusivity in mm²/s", "per cent of the conductivity at 300 K", "their mean participation ratio at Γ", "per cent of the infrared intensity at Γ, by the Born charges of every cell"], "by_wavenumber_per_cm": {"0 to 100": [3.7, 0.929, 12.7, 0.34, 0.0], "100 to 200": [9.4, 0.708, 23.7, 0.42, 0.2], "200 to 300": [10.2, 0.596, 20.2, 0.42, 0.6], "300 to 400": [10.7, 0.519, 16.4, 0.45, 2.1], "400 to 500": [9.8, 0.409, 10.3, 0.42, 4.5], "500 to 600": [7.2, 0.346, 5.4, 0.4, 3.3], "600 to 700": [8.4, 0.304, 4.5, 0.29, 3.8], "700 to 800": [6.9, 0.299, 2.9, 0.33, 5.5], "800 to 900": [6.2, 0.185, 1.3, 0.24, 8.0], "900 to 1000": [6.1, 0.171, 0.9, 0.19, 13.1], "1000 to 1100": [6.4, 0.194, 0.8, 0.18, 15.8], "1100 to 1200": [4.5, 0.211, 0.4, 0.15, 11.0], "1200 to 1300": [3.3, 0.191, 0.2, 0.13, 10.5], "1300 to 1400": [3.7, 0.245, 0.2, 0.11, 11.8], "1400 to 1500": [2.3, 0.258, 0.1, 0.1, 5.8], "1500 to 1600": [0.6, 0.129, 0.0, 0.06, 1.2], "1800 to 1900": [0.1, 0.019, 0.0, 0.02, 0.3], "1900 to 2000": [0.3, 0.062, 0.0, 0.02, 1.7], "2000 to 2100": [0.2, 0.021, 0.0, 0.02, 0.7]}}, "dielectric_response": {"method": "Perturbation theory in r²SCAN+rVV10 by our DFT code, on a shifted 2×2×2 mesh, with the ions' part from the harmonic modes at Γ. One soft mode can dominate that part in a cell, so these are medians over every cell.", "known_error": "These weren't themselves checked against measurements. In 356 oxide cells both constants were a median 2% above those of a method in VASP, whose static constant erred by about 25% against measured oxides. That one was 1.6 to 1.8 times too high for five of nine films with much La or Zr, and only 0.4 to 0.6 of the four highest measured constants, those of Nb₂O₅, SrTa₂O₆, LaLuO₃ and a bismuth borate.", "electronic_dielectric_constant": 2.74, "static_dielectric_constant": 4.85, "mean_born_charges_e": {"B": 2.09, "N": -1.99, "O": -1.73, "Si": 3.26}}, "notes_on_the_results": {"caution": ["In these cells, as last relaxed in r²SCAN+rVV10 by our DFT code, boron has only two neighbours within 2 Å at 9 of 108 sites. The learned potential's fast quench often leaves such atoms, which a real glass needn't have. In r²SCAN+rVV10, cells with them typically have a harmonic mode at 1,800 to 2,100 cm⁻¹, which cells without them lack."]}, "run_times": ["r²SCAN+rVV10 relaxation, perturbation theory with a field and Allen–Feldman sums in our DFT code, 6 runs (97 to 100 atoms): 288 to 444 s each on 16 vCPUs (AMD EPYC)."]}